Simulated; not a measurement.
{"formula": "La3InAl", "space_group": "Cmcm", "property": "relaxed structure and formation energy", "method": {"name": "r²SCAN", "program": "dft", "known_error": "On alloys and other crystals with few anions or none in our tests, it missed measured formation enthalpies by 0.05 eV per atom and volumes by 1.5% on average. Its competing phases and elements may have used any of our builds. Put on one zero, their energies agreed within 0.13 meV per atom in nine of ten, but about one magnetic run in fifty ended in another state."}, "notes": ["A learned potential took the relaxation's first steps, and DFT finished it. No distortion of lower symmetry was looked for, except any that an order of spins or orbitals brings, so the crystal may be unstable against one.", "The hull is built from a list of measured and predicted phases of these elements, in the same method. Most of those were relaxed by a learned potential and then loosely by DFT, which in a few left the potential's cell as it was.", "The states at the Fermi level are averaged over about 0.1 eV.", "A label such as La1 counts that element's sites, in the structure's order.", "The formation energy is relative to double hcp La, tetragonal In and fcc Al.", "Our list of phases has no other structure of this formula, so none was compared.", "r²SCAN can give a metal moments that are too large, or that the real one lacks, and can choose the wrong order."], "structure": {"cell": {"a": 5.634, "b": 19.764, "c": 5.646}, "sites": [["La", "4c", 0, 0.0617, 0.25], ["La", "4c", 0, 0.2495, 0.25], ["La", "4c", 0, 0.4357, 0.25], ["In", "4c", 0, 0.6538, 0.25], ["Al", "4c", 0, 0.8466, 0.25]], "relaxed_in": "r²SCAN", "before_relaxation": {"source": "a calculated one from the Alexandria database", "space_group": "Cmcm", "cell": {"a": 5.633, "b": 19.211, "c": 5.642}, "sites": [["La", "4c", 0, 0.0549, 0.25], ["La", "4c", 0, 0.2468, 0.25], ["La", "4c", 0, 0.434, 0.25], ["In", "4c", 0, 0.6515, 0.25], ["Al", "4c", 0, 0.8507, 0.25]]}}, "values": {"formation_energy_eV_per_atom": -0.392, "energy_above_hull_meV_per_atom": 92, "cohesive_energy_eV_per_atom": 3.95, "band_gap_eV": 0.0, "states_at_fermi_level_per_eV_per_atom": 0.57, "unenhanced_sommerfeld_coefficient_mJ_per_K2_per_mol_of_atoms": 1.35, "density_g_per_cm3": 5.9, "volume_Å3_per_atom": 31.44, "magnetic_order": "antiferromagnetic", "kind_of_order_is_decided_in_this_method": true, "net_moment_μB_per_formula_unit": 0.0, "dimensions_of_bonding": 3, "is_polar": false, "nearest_neighbours_Å": {"La–Al": 3.32, "La–In": 3.33}, "neighbours": {"La1": "2 In at 3.35 Å, 2 Al at 3.36 Å and 9 La at 3.71 to 3.99 Å", "La2": "4 In (2 at 3.39 and 2 at 3.41 Å), 4 Al (2 at 3.40 and 2 at 3.41 Å) and 6 La (1 at 3.68, 1 at 3.71 and 4 at 3.99 Å)", "La3": "2 Al at 3.32 Å, 2 In at 3.33 Å and 9 La at 3.68 to 3.99 Å", "In": "8 La at 3.33 to 3.41 Å", "Al": "8 La at 3.32 to 3.41 Å"}, "shortest_distances_of_other_pairs_Å": {"In–Al": 3.81}, "lowest_mixture_of_other_formulas": [{"formula": "LaAl", "space_group": "Cmcm", "share_of_atoms": 0.4, "formation_energy_eV_per_atom": -0.466, "structure_is_from": "the Materials Project"}, {"formula": "La5In3", "space_group": "I4/mcm", "share_of_atoms": 0.4, "formation_energy_eV_per_atom": -0.547, "structure_is_by_analogy": true}, {"formula": "La3In", "space_group": "P6_3/mmc", "share_of_atoms": 0.2, "formation_energy_eV_per_atom": -0.392, "structure_is_by_analogy": true}], "energy_above_that_mixture_meV_per_atom": 92}, "notes_on_the_results": {"notes": ["The La₃In in the mixture lies 6 meV per atom below a measured form, which is in space group Pm-3m (COD 1538828)."]}, "run_times": {"relaxation_and_ground_state": ["The learned potential PET-MAD, first guess at the structure, which DFT may not use (10 atoms): 15 s on 4 vCPUs (AMD EPYC).", "r²SCAN single point, 7 runs (10 atoms): from 24 s (36 k-points, spin-polarised) to 58 s (100 k-points, spin-polarised, light settings) on 4 vCPUs (Intel Xeon), summing to 4.8 min.", "r²SCAN single point, 19 runs (spin-polarised): from 8 s (20 atoms, 50 k-points, light settings) to 80 s (20 atoms, 192 k-points) on 16 vCPUs, summing to 9.2 min.", "r²SCAN relaxation, 3 runs (spin-polarised): from 23 s (10 atoms, 128 k-points, 8 steps) to 2.0 min (20 atoms, 192 k-points, 5 steps) on 16 vCPUs, summing to 2.8 min.", "r²SCAN single point, 3 runs (10 atoms, 100 k-points, spin-polarised, light settings): 2.9 to 4.3 min each on 4 vCPUs (Intel Xeon), summing to 11 min.", "r²SCAN single point with band energies (20 atoms, 192 k-points, bands at 135 k-points, spin-polarised): 2.9 min on 16 vCPUs (AMD EPYC).", "Together these used 5.1 vCPU-hours."]}}